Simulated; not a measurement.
{"formula": "Ca4Ta2O9", "space_group": "Pbcn", "property": "Bader charges", "method": {"name": "r²SCAN, with Bader's analysis of the density", "program": "our DFT code", "known_error": "In our tests on over 100 crystals, our DFT code's and VASP's mean charges of an element differed by 0.01 e in the median, and by about 0.3 e at most, in perchlorates, where our DFT code's match a calculation with all the electrons."}, "notes": ["Sites are numbered by element in the order of the structure's list, and are given only where an element's atoms differ by 0.05 e or more.", "A Bader charge is not an oxidation state: in a salt it's usually smaller, and in an alloy it also counts how the atoms share the space.", "Our own script averages the atoms' charges, and gives any maximum of the density on a bond between two like atoms of a non-metal or metalloid to those atoms.", "The values leave out spin–orbit coupling.", "The remaining notes are on the crystal's structure and ground state.", "In a wide-gap oxide of Ti, V, Nb, Ta, Mo or W, the gap in r²SCAN is typically 0 to 15% below the measured edge of absorption, by our tests."], "caution": "The crystal's structure or ground state is in some doubt; see the notes after the results.", "structure": {"cell": {"a": 9.781, "b": 5.646, "c": 14.717}, "sites": [["Ca", "8d", 0.1646, -0.0005, 0.2046], ["Ca", "8d", 0.1639, 0.0062, 0.4879], ["Ta", "8d", 0.0038, 0.5024, 0.8536], ["O", "4c", 0, 0.7556, 0.25], ["O", "8d", 0.0145, 0.1885, 0.0929], ["O", "8d", 0.1311, 0.3686, 0.2541], ["O", "8d", 0.1455, 0.3568, 0.9179], ["O", "8d", 0.1586, 0.3393, 0.5986]], "relaxed_in": "r²SCAN", "starting_structure": "a calculated one from the Materials Project"}, "values": {"mean_charges_e": {"Ca": 1.59, "Ta": 2.97, "O": -1.36}, "charges_of_unlike_sites_e": {"O1": -1.38, "O2": -1.36, "O3": -1.39, "O4": -1.31, "O5": -1.39}, "mean_basin_volumes_Å3": {"Ca": 11.9, "Ta": 9.5, "O": 15.2}}, "ground_state": {"method": "r²SCAN", "program": "our DFT code", "energy_above_hull_meV_per_atom": 57, "magnetic_order": "none"}, "notes_on_the_results": {"notes": ["The remaining notes are on the crystal's structure and ground state.", "The crystal lies 57 meV per atom above another structure of this formula, one from the Materials Project in space group P2_1/c."]}, "run_times": {"this_property": ["Our DFT code, r²SCAN single point with Bader charges (60 atoms, 48 k-points): 25 s on 16 vCPUs (AMD EPYC)."]}}